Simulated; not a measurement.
{"formula": "EuAuP", "space_group": "P6_3/mmc", "property": "optical response and colour of a metal", "method": {"name": "r²SCAN", "program": "dft", "known_error": "In our tests on 21 metals, its reflectance near 633 nm missed the measured one by 4 percentage points in the median, but by 19 to 28 in copper, TiN and AuAl₂, and in an earlier test by 38 in VN."}, "notes": ["The spectrum is that of independent particles, without local fields or spin–orbit coupling. The free electrons' damping isn't calculated, but taken as 0.1 eV. The transitions between bands are smeared by 0.1 eV, and their lifetimes, which would smooth peaks and dips, are left out.", "A reflectance is a flat surface's at normal incidence, and the colour is that of its mirror reflection in daylight. They and ε are means over polarisations. The film is free-standing and has that mean ε, and the sunlight is AM1.5G. The sphere is far smaller than the wavelength, and a value for a range is a mean over photon energy.", "r²SCAN puts the filled d bands of Au too high, so any transitions from them begin too low, in a true metal by some tenths of an eV. These are the figures of the magnetic order that is given, and can change much with that order. The plasma energy and colour can be far off if the moments are false. r²SCAN misplaces the f levels of Eu, so the transitions from or to them are unreliable.", "The lowest plasmon is taken as the first energy at which ε₁ rises through zero with an ε₂ under 2, or under 5 if that zero is sharp. The strongest peak of energy loss can lie far higher. Over 8 eV ε₁ often grazes zero, so the plasmon can be many eV wide, and another zero could have counted. Its energy hasn't been tested against measurement.", "The remaining notes are on the crystal's structure and ground state.", "r²SCAN puts Eu's filled 4f levels too high, which narrows the gap of a compound of divalent Eu or closes it, and its volume can be 5% too small.", "r²SCAN can choose the wrong magnetic order in a metal."], "caution": "The crystal's structure or ground state is in some doubt; see the notes after the results.", "structure": {"cell": {"a": 4.292, "c": 8.288}, "sites": [["Eu", "2a", 0, 0, 0], ["Au", "2c", "1/3", "2/3", 0.25], ["P", "2d", "1/3", "2/3", 0.75]], "relaxed_in": "r²SCAN", "starting_structure": "a measured one from the Crystallography Open Database"}, "values": {"unscreened_plasma_energy_of_free_electrons_eV": 1.59, "least_unscreened_plasma_energy_over_polarisations_eV": 1.02, "polarisation_of_plasmon_and_onset": "across c", "lowest_plasmon_eV": 13.9, "interband_onset_eV": null, "reflectance_percent": {"450 nm": 43, "550 nm": 43, "633 nm": 39, "650 nm": 39}, "permittivity_at_633_nm": {"ε1": 13, "ε2": 10}, "interband_ε2": {"0.5 eV": 32, "0.75 eV": 23, "1 eV": 14, "1.25 eV": 7.7, "1.5 eV": 7.4, "2 eV": 11, "3 eV": 12, "5 eV": 8.1}, "colour_CIELAB": {"L*": 71, "a*": -3, "b*": -1, "C*": 3}, "sunlight_absorbed_by_an_opaque_piece_percent": 61, "daylight_through_a_10_nm_film_percent": 31, "width_of_hyperbolic_range_eV": 0.0, "absorption_of_a_small_sphere_in_water_um2_per_um3": {"400 to 700 nm": 12, "700 to 1350 nm": 5.5}, "mean_interband_ε2_from_800_to_2500_nm": 15}, "ground_state": {"method": "r²SCAN", "program": "dft", "energy_above_hull_meV_per_atom": 0, "magnetic_order": "ferromagnetic"}, "notes_on_the_results": {"notes": ["The free electrons' plasma energy is 1.59 eV (1.8 across c and 1.0 along c). The plasmon is given for light polarised across c, where the crystal conducts best. That polarisation's ε₁ first rises through zero at 0.24 eV, but with an ε₂ of 48 that is too damped to count as a plasmon. The lowest zero that is sharp, or has little loss, is the plasmon at 13.90 eV.", "Up to 8 eV, the mean ε₂ of the transitions between bands has local peaks of 32 at 0.5 eV and 15 at 2.4 eV. For light polarised across c, the ε₂ of the transitions between bands is already over 1 at 0.3 eV, the lowest energy that is looked at, so no onset is given. A clear window, in which it stays under 1 just above the plasmon, is looked for only where the plasmon lies under 5 eV.", "At 633 nm, depending on the polarisation, it reflects 41% across c and 35% along c, a contrast of 6 points.", "Between 0.5 and 5 eV, a small sphere of it in water absorbs with its most prominent peak at 1.12 eV, where its cross-section for each volume is 7.0 μm² per μm³ and ε is 3.0 + 14i for the polarisation that absorbs most. By 5 eV that cross-section has risen further, to 45. The sphere's plasmon needs ε₁ near −3.5 and a small ε₂.", "From 5.12 eV to 7.93 eV, ε₁ is negative for one polarisation and positive for another, and that is the widest of several such stretches. But to count as hyperbolic it has to be larger in size than ε₂ in both, and no such range is 0.05 eV wide. Within that stretch it comes nearest at 6.60 eV, where ε is −1.1 + 4.8i across c and 1.0 + 4.5i along c.", "The remaining notes are on the crystal's structure and ground state.", "Spin–orbit coupling takes the ground state's density of states at the Fermi level from 0.23 to 0.55 per eV per atom. So large a change may come from a sharp peak, and is then unreliable."]}, "run_times": {"this_property": ["r²SCAN single point with independent-particle optics (6 atoms, 864 k-points, 62 empty bands, spin-polarised): 17 min on 4 vCPUs (AMD EPYC)."]}}